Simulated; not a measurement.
{"formula": "BiZnO3", "space_group": "R3", "property": "effective masses", "method": {"name": "r²SCAN without spin–orbit coupling or phonons, as the bare bands' conductivity masses, averaged over each edge's carriers at 300 K", "program": "The DFT code and BoltzTraP2 26.3.1"}, "notes": ["A carrier's mass is the harmonic mean over directions.", "The distance to the next band is the least at one k-point, among the states within 0.1 eV of the edge.", "Coordinates of k are in the reciprocal axes of the conventional cell.", "The remaining notes are on the crystal's structure and ground state.", "The gap of an oxide of Zn, Cd, In or tetravalent Sn in r²SCAN is often half the real one."], "caution": "Some of these results are doubtful; see the notes after them.", "values": {"electron_mass_mₑ": 1.2, "electron_masses_by_direction_mₑ": {"in the ab plane": 1.5, "along c": 0.97}, "electron_density_of_states_mass_mₑ": 1.2, "effective_density_of_conduction_states_at_300_K_per_cm3": 3.3e+19, "conduction_bottom_at": "Γ", "distance_to_the_next_conduction_band_eV": 3.09, "hole_mass_mₑ": 2.5, "hole_masses_by_direction_mₑ": {"in the ab plane": 2.7, "along c": 2.2}, "hole_density_of_states_mass_mₑ": 7.9, "effective_density_of_valence_states_at_300_K_per_cm3": 5.6e+20, "valence_top_at": "near k = (0.27, −0.17, 1.48)", "distance_to_the_next_valence_band_eV": 0.93}, "structure": {"cell": {"a": 5.568, "c": 14.167}, "sites": [["Bi", "3a", 0, 0, 0], ["Bi", "3a", 0, 0, 0.2759], ["Zn", "3a", 0, 0, 0.4895], ["Zn", "3a", 0, 0, 0.771], ["O", "9b", 0.0138, 0.3126, 0.8756], ["O", "9b", 0.0292, 0.6181, 0.0458]], "relaxed_in": "r²SCAN", "starting_structure": "a calculated one from the Alexandria database"}, "ground_state": {"method": "r²SCAN", "program": "dft", "energy_above_hull_meV_per_atom": 116, "magnetic_order": "none"}, "notes_on_the_results": {"notes": ["The gap of these bands, 0.82 eV, is well under HSE06's with spin–orbit coupling, 1.47, so their edges may be other states than the real ones, or have other shapes.", "The remaining notes are on the crystal's structure and ground state.", "Another structure of this formula, one from the Materials Project in space group P2_1/c, lies 21 meV per atom below the crystal."], "on_the_method": {"known_error": "These bands' gap is far from HSE06's, which our tests don't cover, and a light band's mass can then be off by a factor of two or more."}}, "run_times": {"this_property": ["r²SCAN single point with band energies, 2 runs (10 atoms, 6×6×6 k-mesh): 11 s (bands at 1 k-point) and 19 s (bands at 74 k-points) on 4 vCPUs (AMD EPYC).", "r²SCAN single point with band energies, 4 runs (10 atoms, 6×6×6 k-mesh): from 11 s to 12 s (both of those: bands at 320 k-points) on 16 vCPUs (AMD EPYC), summing to 47 s.", "BoltzTraP2, band interpolation and Boltzmann transport (10 atoms, 2 bands, 584 irreducible k-points): 6 s on 4 vCPUs (AMD EPYC).", "Together these used 15 vCPU-minutes."]}}